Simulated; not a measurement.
{"formula": "Na3Si17", "space_group": "Fd-3m", "property": "relaxed structure and ground state", "method": {"name": "vdW-DF2", "program": "VASP 6.6.1", "in_general": "The crystal is relaxed with density functional theory in VASP, a plane-wave PAW code, using vdW-DF2, a nonlocal van der Waals functional, with spin. DFT starts from a learned potential's guess (PET-MAD or PET-OMat) where that lies near the starting structure, and from the starting structure too where the guess goes far. A few collinear magnetic orders are tried wherever a moment survives, and the relaxation keeps the starting symmetry unless such an order lowers it. All this is at 0 K, for perfectly ordered crystals, without zero-point energy, spin–orbit coupling or a Hubbard U. VASP gives the energies, forces and stresses, and our own optimiser moves the atoms and the cell, with the stress corrected for the finite cutoff."}, "values": {"volume_Å3_per_atom": 21.25, "density_g_per_cm3": 2.13, "formation_energy_eV_per_atom": 0.071, "band_gap_eV": 0.0, "magnetic_order": "none"}, "structure": {"origin_choice": 2, "cell": {"a": 15.037}, "sites": [["Na", "8a", 0.125, 0.125, 0.125], ["Na", "16d", 0.5, 0.5, 0.5], ["Si", "8b", 0.375, 0.375, 0.375], ["Si", "32e", 0.2822, 0.2822, 0.2822], ["Si", "96g", 0.0672, 0.0672, 0.8711]], "relaxed_in": "vdW-DF2", "starting_structure": "a measured one from the Crystallography Open Database", "before_relaxation": {"space_group": "Fd-3m", "origin_choice": 2, "cell": {"a": 14.716}, "sites": [["Na", "8a", 0.125, 0.125, 0.125], ["Na", "16d", 0.5, 0.5, 0.5], ["Si", "8b", 0.375, 0.375, 0.375], ["Si", "32e", 0.282, 0.282, 0.282], ["Si", "96g", 0.0674, 0.0674, 0.8712]]}}, "measured": ["Measured at an unlisted temperature: a = 14.716 Å (Stefanoski et al., Crystal Growth & Design, 2013; COD 4507227). The relaxed volume is 6.7% larger. In the measured cell, the relaxed fractional coordinates put every atom within 0.01 Å of its measured place."], "notes_on_the_results": {"notes": ["Relaxed Na₃Si₁₇: space group Fd-3m, 40 atoms in the primitive cell, 21.25 Å³ per atom, 2.13 g/cm³", "Neighbours: Na1 has 28 Si (12 at 4.01 and 16 at 4.09 Å). Na2 has 20 Si (2 at 3.26, 6 at 3.35 and 12 at 3.45 Å). Si1 has 4 Si at 2.42 Å and 4 Na at 3.26 Å. Si2 has 4 Si at 2.42 Å and 3 Na at 3.35 Å. Si3 has 4 Si (2 at 2.41, 1 at 2.42 and 1 at 2.46 Å) and 2 Na at 3.45 Å [2 more Na at 4.01 to 4.09 Å].", "Formation energy: 0.071 eV per atom, from bcc Na (space group Im-3m) and Si (space group Fd-3m).", "Magnetism: no moments survive from a start with parallel spins.", "Band gap (vdW-DF2): none, so it is a metal. Its Fermi level lies about 0.8 eV above a gap of about 0.9 eV, with 6 electrons between them for every 40 atoms. The density of states at the Fermi level, averaged over about 0.1 eV, is 0.37 per eV per atom."]}, "run_times": {"this_calculation": ["The learned potential PET-MAD, first guess at the structure, which DFT may not use (40 atoms): 10 s on 4 vCPUs (Intel Xeon).", "VASP, vdW-DF2 single point (40 atoms, 2×2×2 k-mesh, spin-polarised, light settings): 1.8 min on 32 vCPUs (AMD EPYC).", "The learned potential PET-OMat, finite-difference Hessian to precondition DFT's relaxation, 2 runs (40 atoms): 10 to 12 s each on 4 vCPUs (AMD EPYC).", "VASP, vdW-DF2 relaxation, 2 runs (40 atoms): 3.8 min (4×4×4 k-mesh, 3 steps) and 5.8 min (3×3×3 k-mesh, 4 steps) on 32 vCPUs (AMD EPYC).", "VASP, vdW-DF2 single point with band energies (40 atoms, 4×4×4 k-mesh, bands at 22 k-points): 2.7 min on 32 vCPUs (AMD EPYC).", "Together these used 7.5 vCPU-hours."]}}